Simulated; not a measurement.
{"formula": "TiV2Au", "space_group": "P4_2/mmc", "property": "Bader charges", "method": {"name": "r²SCAN, with Bader's analysis of the density", "program": "our DFT code", "known_error": "In our tests on over 100 crystals, our DFT code's and VASP's mean charges of an element differed by 0.01 e in the median, and by about 0.3 e at most, in perchlorates, where our DFT code's match a calculation with all the electrons."}, "notes": ["A Bader charge is not an oxidation state: in a salt it's usually smaller, and in an alloy it also counts how the atoms share the space.", "Our own script averages the atoms' charges, and gives any maximum of the density on a bond between two like atoms of a non-metal or metalloid to those atoms.", "Electrons between the atoms, as in an electride, count as an atom's unless the density has a maximum there.", "The values leave out spin–orbit coupling.", "The remaining notes are on the crystal's structure and ground state.", "r²SCAN can give a metal moments that are too large, or that the real one lacks, and can choose the wrong order."], "structure": {"cell": {"a": 4.948, "c": 4.99}, "sites": [["Ti", "2e", 0, 0, 0.25], ["V", "4k", 0.249, 0.5, 0.5], ["Au", "2c", 0, 0.5, 0]], "relaxed_in": "r²SCAN", "starting_structure": "a calculated one from the Open Quantum Materials Database"}, "values": {"mean_charges_e": {"Ti": 1.01, "V": 0.58, "Au": -2.17}, "mean_basin_volumes_Å3": {"Ti": 11.3, "V": 12.7, "Au": 24.4}}, "ground_state": {"method": "r²SCAN", "program": "our DFT code", "energy_above_hull_meV_per_atom": 14, "magnetic_order": "antiferromagnetic"}, "run_times": {"this_property": ["Our DFT code, r²SCAN single point with Bader charges (8 atoms, 700 k-points, spin-polarised): 48 s on 16 vCPUs (Intel Xeon)."]}}